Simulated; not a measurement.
{"material": "ScPd on AlGaN₂(10-10)", "family": "contacts to nitride semiconductors", "design": {"semiconductor": "AlGaN2", "face": "(10-10)", "contact": "ScPd"}, "name": "ScPd on AlGaN₂(10-10)", "semiconductor": "AlGaN2", "semiconductor_face": "(10-10)", "contact": "ScPd", "contact_structure": "relaxed from COD 1523179", "contact_space_group": "Pm-3m", "spin": "none, so any magnetic order is left out", "terminating_element": null, "segregated_element": null, "method": "Periodic cells of alternating semiconductor and contact, each with two interfaces and its own orientation of the contact, which takes the strain. The learned potential PET-MAD chose each cell's endings and arrangement. Our DFT code then relaxed all but the semiconductor's middle in r²SCAN (PAW, 480 eV). A barrier joins r²SCAN's Fermi level to the bulk's HSE06 band edges through the electrostatic potential in that middle, with spin–orbit coupling in the valence edge. It is the named face's, and the interface energy is the mean of that face's and the opposite one's. The interface energy is against the bulk semiconductor and the strained contact, whose strain energy is the learned potential's, at the chemical potentials given, which are in the middle of any range that is left free, and against the pure element for any added atoms. That with no reservoir has each cell at the potentials that favour it least, of those that the two crystals allow with the difference between the two mixed elements held as given. A relaxation has settled once its forces are under 0.12 eV/Å and the next step promises under 0.03 eV, or once they are under 0.35 eV/Å and two steps have gained under 0.03 eV.", "check_against_measurements": {"summary": "This method failed its comparison with measurements on such contacts. Against published electron barriers of 13 contacts on GaN and AlN, it was 1.16 eV off (root mean square), though studies of n-type and p-type layers differ by more than that among themselves. Within one study, the difference between two contacts was 1.00 eV off, which is worse than the 0.42 eV of predicting none. AlGaN₂, BN, most compounds and interface energies are unchecked. That comparison came before the search was made to favour stoichiometric faces, and a rerun of most of its cases was still worse than predicting none. The calculated gaps of GaN and AlN are 3.15 and 5.61 eV, against a measured 3.43 (Liu et al., MRS Proceedings) and 6.02 (Physical Review B 82, 075208, 2010). So these values are this method's, and aren't known to be a real contact's.", "properties": {}}, "notes": ["this face is nonpolar, but the ordered crystal's two sides differ, so the barrier is one side's, and is rough, as the potential's slope in the semiconductor's middle is followed in a straight line to the face", "every interface is clean and at 0 K; the search lets the outer 3 to 4 Å of each crystal mix, which for a reactive metal can take up most or all of the contact, as that may be only 11 Å thick", "the search is short and can miss the lowest arrangement, and the barriers have no image lowering or band bending", "the k-mesh is shifted to leave out the zone's centre, so states at a band's very edge aren't sampled; a negative barrier means that the Fermi level lies in the band, and its size is rough", "VASP supplied the band edges' small steps from the k-mesh to the true extrema, and the spin–orbit shift", "the two mixed elements' chemical potentials differ as the energies of formation of AlN and GaN do, or as nearly as the contact allows", "in choosing the cells, any more or less N than a stoichiometric face has was priced at whichever end of the semiconductor's range of chemical potentials favours it least", "AlGaN₂ is an ordered crystal, which stands for the alloy with equal parts"], "caution": "Some of these results are doubtful; see the notes after them.", "electron_barrier_eV": 1.13, "hole_barrier_eV": 3.05, "hse06_band_gap_eV": 4.18, "interface_energy_J_per_m2": -1.13, "interface_energy_with_no_reservoir_J_per_m2": 0.33, "values_are": "means over the cells", "cells_without_a_result": 0, "barrier_standard_error_eV": 0.27, "barrier_standard_error_is": "from the 0.27 eV by which such a contact's cells usually scatter", "chemical_potentials_against_the_elements_eV": {"Al": -2.6, "Ga": -0.65, "N": -0.65, "Sc": -0.93, "Pd": -0.93}, "cells": [{"contact_face": "(100)", "contact_strains_percent": [3.2, -4.5], "area_angstrom2": 64.1, "formula": "Al32Ga32N69Pd24Sc33", "electron_barrier_eV": 1.13, "hole_barrier_eV": 3.05, "interface_energy_J_per_m2": -1.13, "rough_electron_barrier_at_the_opposite_face_eV": 2.14, "k_mesh": [4, 4, 1], "largest_force_eV_per_angstrom": 0.079, "relaxation_settled": true, "thickest_mixed_layer_angstrom": 2.5, "contact_atoms": 57, "contact_atoms_over_3.6_angstrom_from_the_semiconductors": 30, "structure_from_the_learned_potential": {"lattice_angstrom": [[6.291, 0.0, 0.0], [0.0, 10.195, 0.0], [0.043, 1.611, 38.696]], "species": ["Pd", "Pd", "Pd", "Pd", "Pd", "Pd", "Ga", "Sc", "Sc", "Sc", "Sc", "N", "Ga", "Sc", "N", "N", "Sc", "N", "N", "Sc", "Al", "N", "Al", "Al", "Al", "N", "N", "N", "N", "N", "N", "N", "Ga", "Ga", "Ga", "Ga", "Al", "N", "Al", "N", "Al", "N", "Al", "N", "Ga", "N", "Ga", "N", "Ga", "N", "Ga", "N", "Al", "N", "Al", "N", "Al", "N", "Al", "N", "Ga", "N", "Ga", "N", "Ga", "N", "Ga", "N", "Al", "N", "Al", "N", "Al", "N", "Al", "N", "Ga", "N", "Ga", "N", "Ga", "N", "Ga", "N", "Al", "N", "Al", "N", "Al", "N", "Al", "N", "Ga", "N", "Ga", "N", "Ga", "N", "Ga", "N", "Al", "N", "Al", "N", "Al", "N", "Al", "N", "Ga", "N", "Ga", "N", "Ga", "N", "Ga", "N", "Al", "Al", "Al", "Al", "N", "N", "N", "N", "Ga", "Ga", "N", "N", "Ga", "Ga", "N", "N", "Al", "Al", "N", "N", "N", "N", "Al", "Al", "N", "N", "Sc", "N", "Sc", "N", "Sc", "Sc", "Sc", "Sc", "Sc", "Sc", "Ga", "Ga", "Pd", "Pd", "Pd", "Pd", "Pd", "Pd", "Sc", "Sc", "Sc", "Sc", "Sc", "Sc", "Pd", "Pd", "Pd", "Pd", "Pd", "Pd", "Sc", "Sc", "Sc", "Sc", "Sc", "Sc", "Pd", "Pd", "Pd", "Pd", "Pd", "Pd", "Sc", "Sc", "Sc", "Sc", "Sc", "Sc"], "cartesian_positions_angstrom": [[1.465, 4.742, -14.092], [4.755, 4.644, -14.031], [4.804, 1.186, -14.028], [1.435, 1.102, -14.015], [1.47, 8.052, -13.517], [4.558, 8.126, -13.129], [0.099, 2.956, -12.815], [3.227, 0.516, -11.839], [6.245, 10.13, -11.784], [6.279, 5.643, -11.79], [3.08, 4.986, -11.72], [3.056, 2.836, -11.492], [4.825, 7.642, -10.575], [1.808, 7.892, -10.561], [1.638, 0.19, -10.52], [4.831, 0.67, -10.492], [4.783, 2.769, -10.521], [1.603, 5.802, -10.494], [4.713, 5.482, -10.465], [1.466, 2.387, -10.436], [4.732, 10.23, -8.704], [4.696, 8.3, -8.725], [1.568, 5.164, -8.672], [4.715, 5.108, -8.6], [1.59, 10.137, -8.605], [1.548, 3.258, -8.598], [1.58, 8.274, -8.583], [4.72, 3.231, -8.534], [0.011, 0.579, -7.745], [3.158, 0.582, -7.748], [6.288, 5.697, -7.727], [3.142, 5.687, -7.719], [6.275, 7.638, -7.731], [3.133, 2.558, -7.698], [3.163, 7.629, -7.699], [6.289, 2.556, -7.667], [3.151, 0.015, -5.902], [3.154, 8.315, -5.911], [3.143, 5.103, -5.895], [3.14, 3.208, -5.897], [-0.0, 0.006, -5.901], [-0.01, 8.309, -5.923], [0.003, 5.114, -5.898], [0.002, 3.217, -5.882], [1.573, 7.647, -4.994], [1.573, 5.681, -4.994], [1.573, 2.55, -4.994], [1.573, 0.584, -4.994], [4.718, 7.647, -4.994], [4.718, 5.681, -4.994], [4.718, 2.55, -4.994], [4.718, 0.584, -4.994], [4.718, 0.012, -3.178], [4.718, 8.314, -3.178], [4.718, 5.109, -3.178], [4.718, 3.217, -3.178], [1.573, 0.012, -3.178], [1.573, 8.314, -3.178], [1.573, 5.109, -3.178], [1.573, 3.217, -3.178], [3.145, 7.647, -2.27], [3.145, 5.681, -2.27], [3.145, 2.55, -2.27], [3.145, 0.584, -2.27], [0.0, 7.647, -2.27], [0.0, 5.681, -2.27], [0.0, 2.55, -2.27], [0.0, 0.584, -2.27], [0.0, 0.012, -0.454], [0.0, 8.314, -0.454], [0.0, 5.109, -0.454], [0.0, 3.217, -0.454], [3.145, 0.012, -0.454], [3.145, 8.314, -0.454], [3.145, 5.109, -0.454], [3.145, 3.217, -0.454], [4.718, 7.647, 0.454], [4.718, 5.681, 0.454], [4.718, 2.55, 0.454], [4.718, 0.584, 0.454], [1.573, 7.647, 0.454], [1.573, 5.681, 0.454], [1.573, 2.55, 0.454], [1.573, 0.584, 0.454], [1.573, 0.012, 2.27], [1.573, 8.314, 2.27], [1.573, 5.109, 2.27], [1.573, 3.217, 2.27], [4.718, 0.012, 2.27], [4.718, 8.314, 2.27], [4.718, 5.109, 2.27], [4.718, 3.217, 2.27], [0.0, 7.647, 3.178], [0.0, 5.681, 3.178], [0.0, 2.55, 3.178], [0.0, 0.584, 3.178], [3.145, 7.647, 3.178], [3.145, 5.681, 3.178], [3.145, 2.55, 3.178], [3.145, 0.584, 3.178], [3.145, 0.012, 4.994], [3.145, 8.314, 4.994], [3.145, 5.109, 4.994], [3.145, 3.217, 4.994], [0.0, 0.012, 4.994], [0.0, 8.314, 4.994], [0.0, 5.109, 4.994], [0.0, 3.217, 4.994], [1.573, 7.652, 5.888], [1.572, 5.686, 5.916], [1.573, 2.552, 5.882], [1.572, 0.588, 5.922], [4.718, 7.652, 5.888], [4.718, 5.686, 5.916], [4.718, 2.552, 5.882], [4.718, 0.588, 5.922], [4.719, 5.11, 7.707], [1.574, 5.109, 7.707], [4.719, 10.199, 7.717], [1.574, 10.199, 7.717], [4.718, 8.312, 7.716], [1.572, 3.215, 7.713], [1.573, 8.311, 7.716], [4.718, 3.215, 7.713], [6.291, 2.549, 8.595], [3.146, 2.549, 8.596], [3.145, 5.694, 8.646], [6.291, 5.694, 8.646], [6.291, 7.667, 8.622], [3.146, 7.667, 8.622], [3.145, 0.588, 8.665], [6.291, 0.587, 8.665], [6.292, 5.104, 10.414], [3.146, 5.105, 10.416], [0.001, 3.232, 10.415], [3.146, 3.232, 10.415], [0.001, 8.314, 10.438], [3.146, 8.314, 10.438], [3.147, 10.182, 10.448], [0.001, 10.182, 10.448], [4.718, 5.482, 11.555], [1.572, 5.483, 11.555], [1.575, 2.716, 11.552], [1.572, 0.504, 11.565], [4.72, 2.717, 11.552], [4.718, 0.505, 11.565], [4.72, 7.75, 11.629], [1.575, 7.751, 11.63], [0.007, 5.184, 13.26], [3.152, 5.175, 13.268], [0.003, 0.511, 13.278], [3.148, 0.509, 13.276], [3.149, 7.957, 14.042], [6.289, 7.953, 14.044], [1.57, 2.887, 14.45], [4.714, 2.888, 14.452], [1.577, 6.235, 15.316], [4.714, 6.231, 15.315], [1.57, 9.655, 15.325], [4.721, 9.658, 15.328], [3.146, 1.296, 16.573], [3.147, 7.951, 16.936], [3.143, 4.421, 16.6], [0.001, 1.291, 16.585], [-0.0, 7.934, 16.94], [-0.002, 4.409, 16.553], [4.704, 2.856, 18.394], [4.718, 9.804, 18.338], [4.698, 6.078, 18.366], [1.581, 2.855, 18.394], [1.567, 9.802, 18.343], [1.587, 6.082, 18.37], [3.142, 1.149, 20.016], [3.142, 7.952, 20.033], [3.139, 4.53, 20.115], [-0.001, 1.156, 20.017], [-0.002, 7.938, 20.033], [-0.002, 4.531, 19.943], [4.692, 2.739, 21.67], [4.71, 9.635, 21.57], [4.686, 6.351, 21.651], [1.592, 2.718, 21.682], [1.578, 9.634, 21.635], [1.597, 6.376, 21.642], [3.172, 1.014, 23.476], [3.176, 8.097, 23.487], [3.13, 4.517, 23.431], [-0.028, 0.983, 23.405], [-0.036, 8.084, 23.406], [0.005, 4.542, 23.051]]}, "structure_relaxed_in_r2scan": {"lattice_angstrom": [[6.291, 0.0, 0.0], [0.0, 10.195, 0.0], [0.075, 1.56, 38.822]], "species": ["Pd", "Pd", "Pd", "Pd", "Pd", "Pd", "Ga", "Sc", "Sc", "Sc", "Sc", "N", "Ga", "Sc", "N", "N", "Sc", "N", "N", "Sc", "Al", "N", "Al", "Al", "Al", "N", "N", "N", "N", "N", "N", "N", "Ga", "Ga", "Ga", "Ga", "Al", "N", "Al", "N", "Al", "N", "Al", "N", "Ga", "N", "Ga", "N", "Ga", "N", "Ga", "N", "Al", "N", "Al", "N", "Al", "N", "Al", "N", "Ga", "N", "Ga", "N", "Ga", "N", "Ga", "N", "Al", "N", "Al", "N", "Al", "N", "Al", "N", "Ga", "N", "Ga", "N", "Ga", "N", "Ga", "N", "Al", "N", "Al", "N", "Al", "N", "Al", "N", "Ga", "N", "Ga", "N", "Ga", "N", "Ga", "N", "Al", "N", "Al", "N", "Al", "N", "Al", "N", "Ga", "N", "Ga", "N", "Ga", "N", "Ga", "N", "Al", "Al", "Al", "Al", "N", "N", "N", "N", "Ga", "Ga", "N", "N", "Ga", "Ga", "N", "N", "Al", "Al", "N", "N", "N", "N", "Al", "Al", "N", "N", "Sc", "N", "Sc", "N", "Sc", "Sc", "Sc", "Sc", "Sc", "Sc", "Ga", "Ga", "Pd", "Pd", "Pd", "Pd", "Pd", "Pd", "Sc", "Sc", "Sc", "Sc", "Sc", "Sc", "Pd", "Pd", "Pd", "Pd", "Pd", "Pd", "Sc", "Sc", "Sc", "Sc", "Sc", "Sc", "Pd", "Pd", "Pd", "Pd", "Pd", "Pd", "Sc", "Sc", "Sc", "Sc", "Sc", "Sc"], "cartesian_positions_angstrom": [[1.395, 4.83, -14.125], [4.758, 4.732, -14.088], [4.811, 1.236, -14.073], [1.385, 1.142, -14.062], [1.428, 8.088, -13.569], [4.546, 8.115, -13.241], [0.093, 2.993, -12.807], [3.214, 0.613, -11.829], [6.235, 10.138, -11.806], [6.201, 5.669, -11.74], [3.02, 4.945, -11.73], [2.986, 2.819, -11.428], [4.78, 7.865, -10.637], [1.796, 7.899, -10.579], [1.627, 0.202, -10.511], [4.856, 0.705, -10.482], [4.743, 2.857, -10.506], [1.574, 5.812, -10.485], [4.686, 5.218, -10.484], [1.393, 2.379, -10.407], [4.742, 10.257, -8.698], [4.711, 8.332, -8.696], [1.565, 5.169, -8.679], [4.711, 5.082, -8.608], [1.595, 10.131, -8.61], [1.549, 3.267, -8.568], [1.591, 8.275, -8.58], [4.72, 3.208, -8.482], [0.027, 0.582, -7.728], [3.156, 0.586, -7.735], [6.28, 5.7, -7.726], [3.145, 5.693, -7.72], [6.275, 7.643, -7.753], [3.124, 2.552, -7.692], [3.177, 7.636, -7.72], [6.294, 2.549, -7.653], [3.15, 0.009, -5.914], [3.153, 8.311, -5.9], [3.143, 5.106, -5.91], [3.139, 3.212, -5.875], [0.002, -0.0, -5.91], [-0.007, 8.304, -5.912], [0.001, 5.117, -5.912], [0.004, 3.222, -5.859], [1.573, 7.647, -4.994], [1.573, 5.681, -4.994], [1.573, 2.55, -4.994], [1.573, 0.584, -4.994], [4.718, 7.647, -4.994], [4.718, 5.681, -4.994], [4.718, 2.55, -4.994], [4.718, 0.584, -4.994], [4.718, 0.012, -3.178], [4.718, 8.314, -3.178], [4.718, 5.109, -3.178], [4.718, 3.217, -3.178], [1.573, 0.012, -3.178], [1.573, 8.314, -3.178], [1.573, 5.109, -3.178], [1.573, 3.217, -3.178], [3.145, 7.647, -2.27], [3.145, 5.681, -2.27], [3.145, 2.55, -2.27], [3.145, 0.584, -2.27], [0.0, 7.647, -2.27], [0.0, 5.681, -2.27], [0.0, 2.55, -2.27], [0.0, 0.584, -2.27], [0.0, 0.012, -0.454], [0.0, 8.314, -0.454], [0.0, 5.109, -0.454], [0.0, 3.217, -0.454], [3.145, 0.012, -0.454], [3.145, 8.314, -0.454], [3.145, 5.109, -0.454], [3.145, 3.217, -0.454], [4.718, 7.647, 0.454], [4.718, 5.681, 0.454], [4.718, 2.55, 0.454], [4.718, 0.584, 0.454], [1.573, 7.647, 0.454], [1.573, 5.681, 0.454], [1.573, 2.55, 0.454], [1.573, 0.584, 0.454], [1.573, 0.012, 2.27], [1.573, 8.314, 2.27], [1.573, 5.109, 2.27], [1.573, 3.217, 2.27], [4.718, 0.012, 2.27], [4.718, 8.314, 2.27], [4.718, 5.109, 2.27], [4.718, 3.217, 2.27], [0.0, 7.647, 3.178], [0.0, 5.681, 3.178], [0.0, 2.55, 3.178], [0.0, 0.584, 3.178], [3.145, 7.647, 3.178], [3.145, 5.681, 3.178], [3.145, 2.55, 3.178], [3.145, 0.584, 3.178], [3.145, 0.012, 4.994], [3.145, 8.314, 4.994], [3.145, 5.109, 4.994], [3.145, 3.217, 4.994], [0.0, 0.012, 4.994], [0.0, 8.314, 4.994], [0.0, 5.109, 4.994], [0.0, 3.217, 4.994], [1.573, 7.651, 5.9], [1.573, 5.687, 5.903], [1.573, 2.549, 5.889], [1.573, 0.587, 5.912], [4.718, 7.651, 5.9], [4.718, 5.687, 5.903], [4.718, 2.549, 5.889], [4.718, 0.588, 5.912], [4.718, 5.11, 7.711], [1.573, 5.11, 7.711], [4.718, 10.199, 7.726], [1.573, 10.198, 7.726], [4.718, 8.312, 7.713], [1.573, 3.214, 7.698], [1.573, 8.311, 7.713], [4.718, 3.214, 7.698], [6.291, 2.544, 8.599], [3.145, 2.546, 8.6], [3.146, 5.698, 8.623], [6.291, 5.698, 8.621], [6.29, 7.664, 8.64], [3.146, 7.663, 8.639], [3.145, 0.584, 8.651], [6.291, 0.584, 8.651], [6.29, 5.113, 10.406], [3.146, 5.115, 10.41], [0.0, 3.242, 10.375], [3.146, 3.244, 10.377], [-0.002, 8.302, 10.44], [3.146, 8.302, 10.438], [3.145, 10.174, 10.455], [-0.0, 10.174, 10.457], [4.72, 5.512, 11.5], [1.571, 5.51, 11.498], [1.572, 2.71, 11.517], [1.573, 0.522, 11.514], [4.719, 2.707, 11.515], [4.717, 0.521, 11.513], [4.717, 7.739, 11.656], [1.573, 7.733, 11.647], [-0.003, 5.147, 13.273], [3.143, 5.128, 13.294], [0.0, 0.559, 13.31], [3.146, 0.543, 13.3], [3.135, 7.959, 14.03], [6.298, 7.96, 14.034], [1.568, 2.9, 14.339], [4.715, 2.898, 14.339], [1.573, 6.26, 15.346], [4.714, 6.272, 15.345], [1.569, 9.638, 15.37], [4.72, 9.63, 15.354], [3.145, 1.331, 16.569], [3.144, 7.966, 16.982], [3.144, 4.409, 16.633], [-0.005, 1.318, 16.593], [-0.003, 7.941, 16.983], [-0.004, 4.384, 16.569], [4.705, 2.882, 18.487], [4.717, 9.847, 18.368], [4.695, 6.047, 18.406], [1.581, 2.882, 18.486], [1.568, 9.843, 18.379], [1.59, 6.052, 18.411], [3.143, 1.18, 20.088], [3.139, 7.948, 20.073], [3.136, 4.539, 20.234], [-0.0, 1.179, 20.078], [-0.002, 7.941, 20.066], [-0.002, 4.541, 20.044], [4.697, 2.74, 21.764], [4.708, 9.638, 21.599], [4.692, 6.377, 21.718], [1.595, 2.71, 21.776], [1.588, 9.638, 21.652], [1.586, 6.408, 21.718], [3.184, 1.003, 23.617], [3.167, 8.107, 23.574], [3.137, 4.518, 23.579], [-0.025, 0.969, 23.506], [-0.05, 8.127, 23.479], [0.017, 4.543, 23.177]]}}], "notes_on_the_results": {"notes": ["in its cell the two crystals have mixed, so the interface isn't abrupt: the barrier there is that of the mixed layer found, and not of the contact's own crystal and face, and the interface energy includes the heat of that reaction, as far as this thin cell and short search let it go", "the search could add or remove atoms at the chemical potentials given, as if from a reservoir, and the interface energy includes what that gained; had the two crystals been their only source, with pure elements left over or the alloy's proportions shifted, the same cells would give 0.33 J/m², or less if those elements reacted in turn"]}, "run_times": ["structure search with the learned potential PET-MAD (190 atoms): 856 s on 16 vCPUs (AMD EPYC).", "r²SCAN relaxation in our DFT code (190 atoms): 1,505 s on 16 vCPUs (Intel Xeon).", "r²SCAN single point in our DFT code (190 atoms): 1,688 s on 16 vCPUs (Intel Xeon)."]}